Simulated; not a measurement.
{"material": "amorphous SiO₂/largely crystalline HfO₂ with an oxide layer of 50% Bi and 50% Ge", "family": "dipole layers between amorphous silica and largely crystalline hafnia", "design": {"dopant": "Ge", "codopant": "Bi", "share": 50}, "added_cations_1e14_per_cm2": {"Bi": 3.63, "Ge": 3.63}, "method": "Learned potentials made this structure. NEP89 quenched the two films, and PET-MAD relaxed them, and then, with every mass set to 25 u, melted the middle of the stack at 5000 K, held it at 3200 K for 4.5 ps, cooled it to 1400 K in 9 ps and then to 100 K, and relaxed it. r²SCAN at 500 eV (PAW, Γ point, dipole correction) then relaxed it for up to 12 steps, towards 0.12 eV/Å. Atoms tagged 0 stayed where the potentials put them, and those tagged 2 moved as one body. The undoped stacks' and crystalline oxides' values were calculated beforehand in the DFT code, with the same PAW files. A threshold shift is the vacuum step of a blank, which is the same stack with a layer of HfO₂, less this stack's.", "check_against_measurements": "This method missed its check: for six elements, differences between mean shifts were 0.32 V off, where 0.25 was allowed and predicting no change gives 0.44. That supports a large change's direction, and not its size. The other quantities are unchecked. No measured shift was compared for Bi. No measured shift was compared for Ge.", "limits": "There is no silicon channel, gate metal or fixed charge, and the layer was put at the interface by hand. The potentials have no explicit long-range electrostatics. PET-MAD's energies favour large dipoles more than r²SCAN's do, so it probably exaggerates differences between layers. The slab's free faces can set its gap. The melt's height is fixed by an assumed volume for each oxide, which the added thickness mostly repeats.", "note": "This is one small glass. Its step scatters from glass to glass by 0.6 to 1.2 V, depending on the layer, so only the mean of many is a prediction. A state's shares are as the DFT code divides it among the atoms, and another division would give other shares.", "zero_of_the_shifts": "The blank only adds HfO₂ to HfO₂, which should shift nothing, yet its vacuum step lies 0.26 ± 0.05 V from that of the stack with no layer, for an unknown cause. So the zero of these shifts is unsure by about that much, and those from the blank were mostly more negative than the measured ones.", "threshold_shift_of_all_cells_V": {"mean": -0.493, "standard_error": 0.067, "cells": 128, "mean_from_the_stack_with_no_layer": -0.228}, "r2SCAN": {"vacuum_step_hafnia_less_silica_eV": -2.814, "slab_gap_eV": 3.272, "highest_filled_state_shares": {"O": 0.84, "Si": 0.03, "Hf": 0.0, "Bi": 0.13, "Ge": 0.0}, "lowest_empty_state_shares": {"O": 0.4, "Si": 0.0, "Hf": 0.59, "Bi": 0.0, "Ge": 0.0}, "threshold_shift_V": 1.386, "largest_force_left_eV_per_angstrom": 0.115, "dopants": {"Bi": {"effective_coordination_number": 3.12, "oxygen_bond_angstrom": 2.152, "share_of_its_oxygens_on_Si": 0.58, "share_of_its_oxygens_on_Hf": 0.17}, "Ge": {"effective_coordination_number": 3.98, "oxygen_bond_angstrom": 1.746, "share_of_its_oxygens_on_Si": 0.43, "share_of_its_oxygens_on_Hf": 0.21}}, "Si_O_Si_bridges": 38, "oxygens_on_one_Si": 20, "O_O_bonds": 0}, "structure_from_the_learned_potentials": {"cell_angstrom": [10.5, 10.5, 29.0], "elements": "O Si Si Si O O O Si O O O Si Si O Si O Si Si Si O Si O O Si O O O Si Si O O O O O Si O O Si O O Si O O O O Si O O Si O O O O Si O Si O O O Si Si O O Si O O O O O O O O O O O O O O O Hf O O O Hf O O O Hf O O Hf O Hf O O O O Hf O O O Hf O O Hf O O Hf Hf Hf O O O Hf O Hf O O O O O Hf Hf Hf Hf O O O Hf Hf O O Hf O O O Hf Hf Hf O Hf O O O Bi Bi O Bi O O Bi O O Ge Ge O O O Ge O O O Ge O O O", "tags": "0011110000011011100100011010011000111010011111001101010011111000110111101221211111121212122121112112222112212112212122121212211112221222112122211111111111111111111111", "positions_angstrom": [[3.377, 3.662, 5.696], [4.443, 4.417, 6.68], [7.045, 6.402, 8.901], [3.156, 0.332, 11.929], [2.226, 9.956, 16.818], [3.832, 4.321, 12.866], [4.053, 10.207, 8.144], [3.452, 9.07, 7.141], [10.32, 10.194, 5.509], [0.429, 7.787, 6.792], [9.6, 4.135, 7.007], [0.805, 9.002, 12.454], [4.777, 9.991, 9.593], [0.727, 4.237, 5.052], [5.171, 0.09, 18.997], [4.006, 0.528, 10.575], [10.158, 5.618, 15.543], [1.226, 7.245, 8.141], [0.24, 4.218, 8.126], [5.493, 6.406, 13.515], [5.361, 7.169, 6.624], [0.87, 9.965, 7.964], [9.397, 2.346, 5.018], [9.689, 7.314, 10.557], [0.533, 1.425, 9.897], [4.699, 8.564, 6.237], [10.104, 3.14, 12.012], [9.644, 3.925, 5.42], [10.428, 0.563, 8.639], [9.941, 8.535, 11.654], [9.02, 10.399, 9.235], [4.219, 6.012, 6.557], [7.773, 5.666, 7.651], [6.551, 6.678, 5.632], [3.342, 3.251, 11.739], [4.559, 3.335, 10.648], [10.183, 3.782, 9.538], [0.819, 9.331, 6.464], [3.086, 1.886, 18.053], [2.749, 7.837, 7.979], [1.814, 3.294, 5.898], [8.194, 7.185, 9.799], [3.085, 1.839, 12.513], [1.694, 10.151, 11.68], [6.143, 1.575, 13.069], [4.254, 1.794, 16.855], [6.019, 4.172, 6.287], [0.948, 5.666, 8.237], [7.674, 0.21, 10.095], [6.327, 10.43, 9.262], [9.992, 1.498, 7.386], [1.101, 5.479, 16.306], [1.41, 1.772, 5.488], [4.619, 4.622, 9.643], [2.364, 9.515, 6.013], [7.235, 5.285, 6.142], [3.888, 1.351, 15.356], [3.605, 5.768, 10.164], [0.399, 7.677, 9.504], [0.458, 2.893, 10.647], [7.475, 1.052, 12.295], [4.112, 3.984, 8.204], [5.928, 7.349, 8.152], [10.37, 1.303, 5.804], [7.676, 4.477, 12.778], [1.94, 3.48, 10.934], [1.483, 3.366, 7.496], [7.407, 10.035, 11.605], [4.615, 8.549, 10.286], [7.78, 1.722, 10.813], [6.152, 5.268, 9.682], [8.346, 4.826, 5.025], [10.494, 9.388, 18.338], [3.453, 5.281, 22.164], [10.452, 0.03, 22.161], [8.718, 3.872, 20.153], [6.951, 7.808, 21.974], [5.4, 3.781, 19.775], [5.136, 7.138, 20.228], [3.27, 7.878, 19.838], [5.429, 5.794, 16.141], [1.64, 3.967, 19.927], [10.042, 1.848, 15.489], [10.453, 3.807, 23.55], [1.745, 1.446, 20.274], [8.701, 2.513, 23.921], [10.339, 6.548, 18.437], [1.702, 1.144, 22.444], [8.992, 4.764, 16.331], [5.201, 7.766, 23.929], [3.453, 3.806, 23.547], [7.068, 8.048, 15.122], [5.204, 1.143, 22.444], [4.346, 8.361, 15.446], [1.705, 6.581, 20.278], [8.705, 1.284, 20.319], [3.451, 2.554, 21.96], [1.677, 0.074, 18.595], [8.761, 9.085, 20.242], [1.706, 4.953, 23.981], [3.452, 0.028, 22.158], [8.702, 6.399, 22.461], [1.701, 2.513, 23.914], [6.894, 6.247, 18.504], [1.586, 5.432, 18.317], [8.702, 10.21, 23.978], [10.453, 5.283, 22.168], [7.05, 7.827, 19.806], [10.451, 9.063, 23.556], [9.173, 2.735, 16.994], [3.503, 4.677, 18.442], [5.202, 2.512, 23.916], [10.445, 2.558, 21.963], [8.711, 5.326, 18.693], [5.203, 4.952, 23.979], [10.458, 7.992, 19.875], [10.443, 7.81, 21.975], [8.7, 7.767, 23.936], [2.683, 7.224, 17.949], [6.951, 2.556, 21.961], [1.653, 9.152, 20.108], [8.702, 1.146, 22.446], [7.133, 2.639, 19.731], [5.204, 6.395, 22.457], [6.954, 3.805, 23.549], [5.245, 0.634, 17.476], [6.497, 9.743, 19.284], [5.088, 3.16, 16.797], [8.743, 10.348, 18.668], [3.452, 9.061, 23.553], [6.954, 5.281, 22.166], [1.703, 10.208, 23.975], [0.03, 2.696, 19.91], [5.201, 10.208, 23.976], [1.7, 7.767, 23.928], [8.704, 4.954, 23.982], [5.483, 4.801, 17.878], [3.428, 3.018, 19.796], [6.952, 9.061, 23.555], [7.39, 3.841, 18.01], [1.702, 6.396, 22.458], [6.953, 0.028, 22.161], [3.45, 7.806, 21.972], [8.686, 6.587, 20.343], [5.267, 0.053, 14.45], [3.794, 7.204, 11.721], [3.923, 9.895, 13.025], [5.784, 4.235, 13.791], [8.9, 9.994, 15.89], [8.659, 1.02, 13.386], [2.25, 8.11, 15.939], [9.748, 7.228, 15.659], [8.06, 8.463, 17.821], [5.561, 7.153, 15.086], [9.375, 4.679, 12.524], [0.358, 9.751, 13.899], [3.81, 9.747, 19.148], [10.404, 1.379, 18.297], [9.721, 0.386, 14.58], [7.811, 1.519, 17.948], [9.842, 5.912, 11.362], [10.342, 3.907, 18.211], [8.458, 8.299, 16.133], [1.78, 7.763, 12.761], [10.215, 5.142, 14.011], [5.192, 1.316, 20.11]]}, "structure_after_r2SCAN": {"cell_angstrom": [10.5, 10.5, 29.0], "elements": "O Si Si Si O O O Si O O O Si Si O Si O Si Si Si O Si O O Si O O O Si Si O O O O O Si O O Si O O Si O O O O Si O O Si O O O O Si O Si O O O Si Si O O Si O O O O O O O O O O O O O O O Hf O O O Hf O O O Hf O O Hf O Hf O O O O Hf O O O Hf O O Hf O O Hf Hf Hf O O O Hf O Hf O O O O O Hf Hf Hf Hf O O O Hf Hf O O Hf O O O Hf Hf Hf O Hf O O O Bi Bi O Bi O O Bi O O Ge Ge O O O Ge O O O Ge O O O", "tags": "0011110000011011100100011010011000111010011111001101010011111000110111101221211111121212122121112112222112212112212122121212211112221222112122211111111111111111111111", "positions_angstrom": [[3.377, 3.662, 5.696], [4.443, 4.417, 6.68], [7.042, 6.397, 8.896], [3.213, 0.3, 11.869], [2.713, 9.715, 16.654], [3.803, 4.286, 12.893], [4.053, 10.207, 8.144], [3.452, 9.07, 7.141], [10.32, 10.194, 5.509], [0.429, 7.787, 6.792], [9.6, 4.135, 7.007], [0.941, 8.888, 12.289], [4.826, 9.982, 9.555], [0.727, 4.237, 5.052], [5.659, -0.184, 18.804], [4.129, 0.535, 10.57], [10.609, 5.428, 15.412], [1.226, 7.245, 8.141], [0.24, 4.218, 8.126], [5.764, 6.2, 13.408], [5.361, 7.169, 6.624], [0.87, 9.965, 7.964], [9.397, 2.346, 5.018], [9.69, 7.259, 10.545], [0.56, 1.39, 9.891], [4.699, 8.564, 6.237], [10.151, 3.03, 11.987], [9.644, 3.925, 5.42], [10.428, 0.563, 8.639], [9.989, 8.468, 11.647], [9.052, 10.335, 9.2], [4.219, 6.012, 6.557], [7.773, 5.666, 7.651], [6.551, 6.678, 5.632], [3.337, 3.241, 11.739], [4.581, 3.36, 10.674], [10.192, 3.755, 9.534], [0.819, 9.331, 6.464], [3.572, 1.646, 17.92], [2.749, 7.837, 7.979], [1.814, 3.294, 5.898], [8.188, 7.17, 9.807], [3.098, 1.796, 12.468], [1.784, 10.082, 11.542], [6.287, 1.497, 12.998], [4.722, 1.573, 16.712], [6.019, 4.172, 6.287], [0.948, 5.666, 8.237], [7.716, 0.153, 10.045], [6.371, 10.413, 9.21], [9.992, 1.498, 7.386], [1.569, 5.239, 16.128], [1.41, 1.772, 5.488], [4.615, 4.623, 9.633], [2.364, 9.515, 6.013], [7.235, 5.285, 6.142], [4.266, 1.181, 15.234], [3.585, 5.768, 10.132], [0.385, 7.66, 9.496], [0.491, 2.856, 10.612], [7.623, 0.956, 12.252], [4.112, 3.984, 8.204], [5.928, 7.349, 8.152], [10.37, 1.303, 5.804], [7.878, 4.292, 13.025], [1.963, 3.463, 10.897], [1.483, 3.366, 7.496], [7.45, 9.957, 11.546], [4.661, 8.546, 10.248], [7.916, 1.644, 10.79], [6.144, 5.274, 9.69], [8.346, 4.826, 5.025], [11.0, 9.114, 18.172], [3.954, 4.974, 21.981], [10.953, -0.277, 21.978], [9.224, 3.583, 19.974], [7.453, 7.501, 21.791], [5.9, 3.501, 19.628], [5.63, 6.841, 20.042], [3.767, 7.591, 19.644], [5.817, 5.592, 16.045], [2.126, 3.687, 19.774], [10.409, 1.664, 15.282], [10.954, 3.5, 23.367], [2.233, 1.159, 20.107], [9.202, 2.206, 23.738], [10.844, 6.273, 18.288], [2.203, 0.837, 22.261], [9.466, 4.587, 16.247], [5.702, 7.459, 23.746], [3.954, 3.498, 23.364], [7.508, 7.782, 14.985], [5.705, 0.836, 22.261], [4.755, 8.143, 15.322], [2.212, 6.295, 20.105], [9.21, 0.994, 20.145], [3.952, 2.247, 21.778], [2.171, -0.2, 18.432], [9.258, 8.818, 20.069], [2.207, 4.646, 23.798], [3.953, -0.28, 21.975], [9.203, 6.092, 22.278], [2.203, 2.206, 23.732], [7.395, 5.975, 18.34], [2.066, 5.143, 18.142], [9.204, 9.903, 23.795], [10.954, 4.976, 21.985], [7.546, 7.559, 19.625], [10.952, 8.756, 23.374], [9.622, 2.513, 16.834], [3.996, 4.438, 18.327], [5.703, 2.205, 23.733], [10.946, 2.251, 21.78], [9.204, 5.064, 18.515], [5.704, 4.645, 23.796], [10.952, 7.723, 19.704], [10.944, 7.503, 21.792], [9.201, 7.46, 23.753], [3.139, 6.962, 17.765], [7.452, 2.249, 21.778], [2.159, 8.865, 19.942], [9.203, 0.839, 22.264], [7.636, 2.364, 19.561], [5.706, 6.088, 22.274], [7.455, 3.498, 23.366], [5.719, 0.399, 17.297], [6.983, 9.464, 19.084], [5.556, 2.938, 16.646], [9.239, 10.07, 18.474], [3.954, 8.754, 23.37], [7.455, 4.974, 21.983], [2.205, 9.901, 23.792], [0.527, 2.412, 19.727], [5.702, 9.901, 23.793], [2.201, 7.46, 23.745], [9.205, 4.647, 23.799], [5.965, 4.559, 17.745], [3.921, 2.761, 19.648], [7.454, 8.754, 23.372], [7.87, 3.576, 17.848], [2.204, 6.089, 22.275], [7.454, -0.279, 21.978], [3.951, 7.499, 21.79], [9.181, 6.315, 20.17], [5.496, -0.161, 14.225], [3.935, 7.155, 11.668], [3.941, 9.831, 12.97], [5.83, 4.044, 13.713], [9.282, 9.783, 15.835], [8.745, 0.789, 13.402], [2.666, 7.871, 15.786], [10.244, 7.051, 15.542], [8.564, 8.152, 17.689], [5.97, 6.934, 14.958], [9.497, 4.584, 12.525], [0.599, 9.572, 13.784], [4.305, 9.461, 18.96], [10.892, 1.114, 18.104], [9.969, 0.197, 14.452], [8.298, 1.266, 17.8], [9.812, 5.853, 11.354], [10.853, 3.639, 18.04], [8.895, 8.057, 15.985], [1.916, 7.628, 12.479], [10.566, 4.998, 13.874], [5.688, 1.021, 19.936]]}, "run_times": ["melt and quench of 2 cells with the learned potential PET-MAD, 64 runs (166 atoms): 2,166 to 7,622 s each on 4 vCPUs (AMD EPYC, Intel Xeon).", "r²SCAN relaxation, 128 runs (166 atoms): 136 to 1,329 s each on 16 vCPUs (AMD EPYC, Intel Xeon).", "HSE06 single point, 4 runs (166 atoms): 404 to 640 s each on 16 vCPUs (AMD EPYC, Intel Xeon)."]}